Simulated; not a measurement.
{"material": "amorphous Si₇₄Ba₂₆ oxynitride with 53% N", "family": "silicate glasses and oxynitrides", "design": {"base": "Si", "second": "Ba", "second_percent": 26, "third": null, "third_percent": 0, "fourth": null, "fourth_percent": 0, "nitrogen": 53}, "nominal_atomic_percent": {"Ba": 10.95, "N": 30.69, "O": 27.21, "Si": 31.15}, "method": "One cell of this glass, which learned potentials quenched from the melt and DFT then relaxed. One cell's values scatter about the glass's. Springs kept the hot anions from pairing. So fast a quench leaves more disorder than a real glass has, and the composition may really crystallise or unmix. VASP then calculated the cells in r²SCAN+rVV10 at one k-point, without spin. A cell counts as relaxed if no force is over 0.15 eV/Å. A learned potential proposes how the ions follow a strain or a field, and directions in which it slides are pinned. That can leave one cell's modulus a fifth too high. The moduli are Voigt's averages, an upper bound. Neighbours are counted within 1.32 times the cation's usual distance to its three nearest anions, and their means are over the cations. The mean bond length averages each kind of bond's median. The formation energy is from the elements' crystals and molecules, whose runs had their own cutoff and k-meshes, with no correction. The electrons' responses are plain r²SCAN's. The spectrum is of independent electrons on a finer mesh, with the empty bands raised by HSE06's shift. Tauc's line is fitted where α is 30,000 to 200,000 per cm, and no gap is given where it ends well below the cells' lowest transitions. The index is at 633 nm, from ε∞ in a finite field, with that spectrum's dispersion.", "check_against_measurements": {"summary": "Against measurements on dense films and bulk glasses of oxides and oxynitrides, this method's mean error, and its root-mean-square error in a change, were: density 1% low and 5% (45 cases); Young's modulus 18% low and 21% (29 cases); index 1% high and 3% (34 cases); dielectric constant κ 3% low and 37% (76 cases); Tauc gap 13% low and 23% (31 cases, and 1 with no value). Over amorphous materials of all sorts, they were 1% high and 2% for 50 bond lengths, and 1% high and 13% for 53 coordination numbers. No formation energy or thermal conductivity was compared.", "properties": {"density": {"bar": "met", "least_change_taken_as_resolved": "12%"}, "Young's modulus": {"bar": "missed, with an error in a change of 21% (23% among films), against a bar of 11% and 64% for predicting no change", "least_change_taken_as_resolved": "26%"}, "refractive index": {"bar": "missed, with an error in a change of 4.1% among films, against a bar of 3.5% and 19% for predicting no change", "least_change_taken_as_resolved": "7%"}, "dielectric constant κ": {"bar": "missed, with an error in a change of 37% (45% among films), against a bar of 15% and 90% for predicting no change", "least_change_taken_as_resolved": "45%"}, "Tauc gap": {"bar": "missed, with an error in a change of 23%, against a bar of 9% and 39% for predicting no change", "least_change_taken_as_resolved": "26%"}, "mean bond length": {"bar": "missed, with an error in a change of 2.7% among films, against a bar of 2% and 22% for predicting no change", "least_change_taken_as_resolved": "4%"}, "mean coordination number": {"bar": "missed, with an error in a change of 13% (15% among films), against a bar of 10% and 69% for predicting no change", "least_change_taken_as_resolved": "17%"}}}, "atoms_in_the_cell": {"Ba": 11, "N": 30, "O": 26, "Si": 30}, "density_g_per_cm3": 3.66, "youngs_modulus_gpa": 83.854, "mean_coordination": 4.927, "mean_bond_length_angstrom": 2.192, "formation_energy_ev_per_atom": -2.027, "static_dielectric_constant": 13.511, "refractive_index": 1.825, "tauc_gap_ev": 4.27, "bulk_modulus_gpa": 59.834, "shear_modulus_gpa": 33.107, "electronic_dielectric_constant": 3.238, "hse06_gap_between_levels_at_gamma_ev": 3.621, "failures": [], "structure_from_the_learned_potential": {"cubic_cell_side_angstrom": 11.316, "positions_angstrom": {"Ba": [[4.806, 3.013, 3.842], [7.093, 9.697, 9.801], [1.632, 7.987, 7.312], [8.909, 6.044, 0.362], [10.168, 5.428, 5.23], [0.761, 8.643, 2.833], [3.54, 0.41, 1.143], [8.116, 2.558, 11.066], [0.602, 3.783, 1.205], [6.388, 6.794, 5.518], [9.393, 1.244, 4.614]], "N": [[5.13, 2.718, 11.29], [7.857, 4.961, 6.894], [4.469, 8.447, 0.127], [8.613, 9.475, 4.452], [10.038, 2.168, 8.987], [6.658, 4.262, 1.813], [3.805, 1.446, 9.088], [5.331, 5.658, 10.998], [1.176, 2.256, 9.238], [3.613, 6.983, 9.124], [4.061, 0.622, 4.806], [7.251, 10.111, 2.477], [7.937, 2.059, 6.885], [4.035, 9.862, 9.083], [4.518, 4.129, 8.799], [9.644, 10.86, 2.012], [5.507, 9.506, 4.911], [5.673, 2.941, 6.519], [2.718, 3.137, 6.971], [0.113, 10.879, 9.17], [1.659, 5.605, 5.872], [5.502, 0.123, 7.231], [4.44, 5.174, 5.978], [8.721, 11.12, 8.194], [2.565, 0.326, 7.247], [7.734, 3.661, 4.46], [0.68, 3.164, 4.833], [7.917, 1.75, 2.423], [5.013, 6.95, 2.15], [3.506, 9.351, 2.793]], "O": [[1.078, 10.791, 1.468], [9.762, 8.801, 8.955], [11.01, 4.422, 10.169], [7.59, 0.112, 0.174], [8.733, 7.956, 6.651], [2.579, 6.981, 1.657], [10.512, 9.888, 6.671], [7.619, 4.458, 9.706], [2.419, 2.213, 2.756], [6.831, 0.248, 4.867], [6.33, 1.932, 9.033], [10.842, 6.731, 7.612], [10.981, 1.274, 0.104], [6.068, 6.286, 8.413], [0.136, 3.961, 7.371], [8.483, 6.685, 8.961], [3.617, 7.483, 4.937], [3.86, 4.463, 1.452], [9.347, 4.117, 2.197], [1.333, 0.541, 4.676], [10.832, 8.009, 4.917], [9.537, 8.063, 2.147], [3.144, 5.322, 3.64], [7.094, 7.733, 0.257], [11.267, 1.575, 2.701], [2.719, 9.732, 5.383]], "Si": [[3.837, 8.179, 1.696], [8.94, 1.4, 8.031], [3.147, 5.881, 5.204], [6.998, 10.074, 4.152], [7.507, 5.426, 8.473], [10.178, 10.262, 8.301], [3.678, 5.848, 2.228], [2.646, 0.093, 5.541], [4.91, 2.642, 9.664], [3.878, 9.039, 4.406], [7.969, 0.241, 1.727], [7.343, 3.584, 6.087], [1.367, 3.95, 6.196], [4.007, 11.272, 8.207], [9.707, 8.859, 5.647], [3.921, 8.429, 9.825], [9.538, 7.462, 8.05], [2.43, 1.867, 8.119], [5.674, 7.103, 0.522], [5.396, 4.202, 0.703], [6.306, 1.648, 7.426], [11.247, 3.472, 8.909], [11.087, 0.373, 1.533], [4.305, 3.911, 7.064], [7.891, 3.477, 2.731], [11.3, 1.078, 9.746], [5.35, 11.198, 5.527], [1.215, 1.962, 3.802], [4.789, 5.754, 9.349], [8.884, 9.413, 2.648]]}}, "structure_relaxed_by_dft": {"cubic_cell_side_angstrom": 11.311, "positions_angstrom": {"Ba": [[4.796, 3.029, 3.855], [7.093, 9.675, 9.839], [1.609, 8.008, 7.293], [8.985, 6.049, 0.373], [10.138, 5.434, 5.248], [0.797, 8.719, 2.882], [3.61, 0.378, 1.24], [8.169, 2.576, 11.084], [0.921, 3.713, 1.006], [6.367, 6.83, 5.621], [9.403, 1.308, 4.583]], "N": [[5.076, 2.695, 11.296], [7.849, 4.948, 6.925], [4.471, 8.419, 0.111], [8.621, 9.454, 4.444], [10.045, 2.178, 8.968], [6.563, 4.245, 1.853], [3.807, 1.425, 9.062], [5.289, 5.628, 10.996], [1.187, 2.269, 9.235], [3.585, 6.948, 9.112], [4.058, 0.611, 4.781], [7.26, 10.11, 2.474], [7.934, 2.052, 6.885], [4.031, 9.814, 9.026], [4.514, 4.103, 8.799], [9.639, 10.906, 2.015], [5.512, 9.497, 4.899], [5.663, 2.924, 6.533], [2.714, 3.133, 6.957], [0.139, 10.878, 9.148], [1.654, 5.606, 5.874], [5.497, 0.102, 7.217], [4.443, 5.166, 5.981], [8.698, 11.125, 8.272], [2.559, 0.323, 7.219], [7.695, 3.682, 4.475], [0.665, 3.167, 4.813], [7.828, 1.763, 2.441], [5.01, 6.931, 2.151], [3.528, 9.349, 2.781]], "O": [[1.1, 10.823, 1.455], [9.773, 8.797, 8.963], [11.03, 4.441, 10.143], [7.56, 0.143, 0.174], [8.738, 7.947, 6.659], [2.563, 6.987, 1.667], [10.465, 9.922, 6.674], [7.604, 4.467, 9.745], [2.443, 2.208, 2.747], [6.836, 0.25, 4.86], [6.33, 1.913, 9.041], [10.834, 6.701, 7.632], [10.973, 1.286, 0.081], [6.054, 6.282, 8.432], [0.121, 3.937, 7.333], [8.468, 6.691, 8.977], [3.622, 7.482, 4.949], [3.789, 4.46, 1.439], [9.276, 4.12, 2.184], [1.322, 0.541, 4.636], [10.858, 8.019, 4.952], [9.576, 8.093, 2.125], [3.15, 5.317, 3.652], [7.104, 7.68, 0.265], [11.278, 1.626, 2.649], [2.711, 9.726, 5.349]], "Si": [[3.852, 8.169, 1.688], [8.925, 1.4, 8.042], [3.147, 5.881, 5.215], [7.01, 10.064, 4.149], [7.497, 5.425, 8.5], [10.164, 10.273, 8.315], [3.668, 5.85, 2.237], [2.634, 0.091, 5.514], [4.904, 2.613, 9.662], [3.889, 9.029, 4.395], [7.932, 0.263, 1.734], [7.319, 3.578, 6.108], [1.368, 3.945, 6.173], [4.0, 11.247, 8.181], [9.702, 8.866, 5.651], [3.918, 8.397, 9.802], [9.536, 7.454, 8.066], [2.43, 1.858, 8.102], [5.679, 7.058, 0.524], [5.344, 4.182, 0.705], [6.305, 1.623, 7.429], [11.245, 3.478, 8.883], [11.087, 0.397, 1.513], [4.298, 3.899, 7.066], [7.835, 3.494, 2.74], [11.3, 1.082, 9.724], [5.348, 11.188, 5.513], [1.209, 1.976, 3.773], [4.764, 5.725, 9.349], [8.903, 9.435, 2.635]]}}, "run_times": ["melt and quench on the learned potential PET-MAD-S 1.6 (with VASP's single points, to correct its pressure), 6 runs (97 to 100 atoms): 3,806 to 8,016 s each on 4 vCPUs (AMD EPYC, Intel Xeon).", "r²SCAN+rVV10 relaxation in VASP, 6 runs (97 to 100 atoms): 357 to 1,134 s each on 16 vCPUs (AMD EPYC, Intel Xeon).", "r²SCAN response to a field in VASP, 4 runs (97 to 100 atoms): 763 to 1,616 s each on 16 vCPUs (AMD EPYC, Intel Xeon).", "r²SCAN+rVV10 force constants in VASP, 4 runs (97 to 100 atoms): 545 to 637 s each on 16 vCPUs (AMD EPYC, Intel Xeon).", "r²SCAN+rVV10 elastic constants in VASP, 6 runs (97 to 100 atoms): 569 to 1,202 s each on 16 vCPUs (AMD EPYC, Intel Xeon).", "HSE06 levels in VASP, 4 runs (97 to 100 atoms): 194 to 266 s each on 16 vCPUs (AMD EPYC, Intel Xeon).", "r²SCAN optical spectrum in VASP, 4 runs (97 to 100 atoms): 453 to 844 s each on 16 vCPUs (AMD EPYC, Intel Xeon)."]}